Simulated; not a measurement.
{"formula": "BiIn2Se4", "space_group": "P4/nnc", "property": "large polarons", "method": {"name": "r²SCAN+rVV10, by Fröhlich's model and Feynman's solution of it, from the band masses, the Born charges and the vibrations at Γ, with the response to a field in r²SCAN", "program": "dft", "known_error": "In our tests on six simple semiconductors and halides, the electrons' coupling lay within 20% of the value that follows from measurements in five (listed by Devreese, arXiv:cond-mat/0004497) and was half of it in CuCl (whose measured phonon we took from memory), and holes, edges of d or f bands and compounds of Pb, Bi or Po weren't tested."}, "notes": ["Spin–orbit coupling is left out. Where an edge is made of the levels of Bi or In or Se, other than s levels, it can change that carrier's mass severalfold, and the other values change with the mass.", "Masses are in electron masses, at the polar phonons' energy from each band edge, and α is the Fröhlich coupling. The model leaves out short-range forces, which can trap a carrier whatever its α.", "Here k is in the reciprocal vectors of the cell that is given.", "The remaining notes are on the crystal's structure and ground state.", "Without spin–orbit coupling, the gap in r²SCAN+rVV10 of a compound of Pb, Bi or Po can be far wider than the real one, as it is in PbTe and Bi₂Te₃.", "With spin–orbit coupling a gap in r²SCAN+rVV10 is usually too narrow, so it needn't be nearer the real one than the gap without."], "caution": "The crystal's structure or ground state is in some doubt; see the notes after the results.", "values": {"electron_frohlich_coupling": 1.03, "electron_polaron_binding_meV": 21, "electron_polaron_mass_m_e": 0.39, "hole_frohlich_coupling": 2.18, "hole_polaron_binding_meV": 45, "hole_polaron_mass_m_e": null, "mean_longitudinal_polar_phonon_meV": 20}, "structure": {"origin_choice": 2, "cell": {"a": 7.837, "c": 13.611}, "sites": [["Bi", "4e", 0.25, 0.25, 0.1322], ["In", "4c", 0.25, 0.75, 0.75], ["In", "4d", 0.25, 0.75, 0], ["Se", "16k", 0.064, 0.5789, 0.1257]], "relaxed_in": "r²SCAN+rVV10", "starting_structure": "a guess, made by putting other elements into another crystal's structure, and relaxing or resizing it with learned potentials"}, "ground_state": {"method": "r²SCAN+rVV10", "program": "dft", "energy_above_hull_meV_per_atom": 0, "magnetic_order": "none"}, "notes_on_the_results": {"notes": ["ε∞ is 7.87 and ε₀ is 16.7, and 1/ε∞ − 1/ε₀, as a mean over directions, is 0.0653. The longitudinal polar modes that screen most lie between 15 and 27 meV.", "Electrons, at a point near k = (0.18, 0.18, 0): the conductivity mass is 0.32, and α uses ⟨√m⟩² = 0.33. Summed over the polar modes, α is 1.03, and with a mean phonon of 20 meV the length √(ħ/2mω) is 24.1 Å. The polaron is bound by 20.5 meV, and its mass is 0.39. By direction and band, the masses run from about 0.23 to 0.75 or more, so one mass stands for them only roughly. Another valley at a point near k = (0.5, 0.5, 0.48), 0.11 eV further from the gap, is left out.", "Holes, at A: the conductivity mass is 1.5, and α uses ⟨√m⟩² = 1.7, over 2 bands. Summed over the polar modes, α is 2.18, and with a mean phonon of 20 meV the length √(ħ/2mω) is 10.6 Å. The polaron is bound by 44.8 meV, and its mass is 2.6. With the band's anisotropy, the coupling adds to the polaron's mass, to first order, as α = 2.87 would in a round band. The bands' mixing, which is left out, would make the polaron heavier. By direction and band, the masses run from about 0.73 to 13 or more, so one mass stands for them only roughly. The band is no ellipsoid, and by a rough estimate its warping could change the polaron's mass by over a fifth. So the polaron's mass counts as no value.", "Each band within 0.12 eV of an edge is calculated out to 0.4 Å⁻¹ from it, and interpolated smoothly between the calculated directions. The conductivity mass is from the carriers' mean squared speed in those bands, by Boltzmann's weights. Their kT is set to two fifths of the phonons' energy, so that a parabolic band's current would be carried at that energy.", "For the coupling and the range of masses, a band is taken as a parabola in each direction, which understates α and the polaron's mass where it flattens further out. Where it doesn't reach the phonons' energy, the parabola is fitted where it comes nearest to that, and is rough. In the coupling, a split-off band counts by its Boltzmann factor at 300 K, or is left out if it's over 0.04 eV away and flat in some direction. A polaron's mass is the conductivity mass times the factor that Feynman's whole solution gives for the ellipsoid that best fits its band.", "The remaining notes are on the crystal's structure and ground state.", "The ground state's band edges weren't searched for again with spin–orbit coupling, so its gap with that may be too wide."]}, "run_times": {"this_property": ["r²SCAN+rVV10 finite-difference Γ-point phonons with their ground state (28 atoms, 16 k-points): 2.5 min on 16 vCPUs (AMD EPYC).", "r²SCAN DFPT permittivity and Born charges with their ground state (28 atoms, 16 k-points, further k-points of its own for the field's response): 43 s on 16 vCPUs (AMD EPYC).", "r²SCAN+rVV10 single point with band energies, 4 runs (28 atoms, 18 k-points): from 9 s (bands at 3 k-points) to 66 s (bands at 92 k-points) on 16 vCPUs (AMD EPYC), summing to 1.9 min.", "r²SCAN+rVV10 single point with band energies (28 atoms, 18 k-points, bands at 1 k-point): 17 s on 4 vCPUs (AMD EPYC).", "r²SCAN+rVV10 single point with band energies (28 atoms, 18 k-points, bands at 169 k-points): 3.9 min on 16 vCPUs (Intel Xeon).", "Together these used 2.4 vCPU-hours."]}}